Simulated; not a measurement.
{"formula": "MgSiO3", "space_group": "R-3", "property": "lattice thermal conductivity", "of": {"temperature_K": 300}, "method": {"name": "the phonons' Boltzmann equation with three-phonon, four-phonon and isotope scattering, and wave-like tunnelling between branches, on forces from r²SCAN", "program": "The DFT code, phono3py 4.13 and FourPhonon 1.3, with our own scripts for the force constants", "known_error": "In our test of r²SCAN near 300 K on 44 crystals that are bonded in three dimensions, it lay typically 13% above single crystals' measured values and 50% above polycrystals', and one in ten was off by a factor of 2."}, "notes": ["The crystal is taken as perfectly ordered, and any mixing of its elements on one kind of site, as in a solid solution, would usually lower the conductivity, and greatly if their masses differ widely.", "The conductivity is a mean over directions, for the perfect lattice as it is at 0 K, whether or not that survives to this temperature.", "The force constants were fitted to the forces in 142 randomly displaced supercells, with Born charges found by perturbation theory with r²SCAN.", "The strongest bonds set the cubic forces' share, which says little of a loosely held atom.", "The carriers' medians are weighted by the heat that each mode carries, and that of the free path needn't be the product of the other two. These medians follow whichever modes still carry the heat, so more scattering can raise them.", "Branches are counted from the lowest at each wavevector.", "The phonons' mesh has 1,089 wavevectors, and a listed mode's share of the heat is that of all its equivalent wavevectors together. The modes nearest Γ also stand for the longer waves that the mesh misses, so their shares, and those of the lowest frequencies, depend on the mesh.", "Tunnelling between branches is in the conductivity, and is left out of the shares of the heat and of the medians.", "The grains' walls are taken to scatter every phonon. The values by axis within one grain have the bulk crystal's tunnelling.", "Wavevectors q are in the reciprocal axes of the conventional cell.", "The remaining notes are on the crystal's structure and ground state.", "The gap in r²SCAN is typically 20 to 30% too narrow, by our tests."], "structure": {"cell": {"a": 4.731, "c": 13.562}, "sites": [["Mg", "6c", 0, 0, 0.1404], ["Si", "6c", 0, 0, 0.3422], ["O", "18f", 0.0113, 0.3807, 0.9264]], "relaxed_in": "r²SCAN", "starting_structure": "a calculated one from the Materials Project"}, "values": {"conductivity_W_per_m_K": 25, "conductivity_by_axis_W_per_m_K": {"a": 28, "b": 28, "c": 20}, "isotopically_pure_conductivity_W_per_m_K": 26, "conductivity_in_100_nm_grains_W_per_m_K": 16, "conductivity_by_axis_within_one_100_nm_grain_W_per_m_K": {"a": 18, "b": 18, "c": 12}, "frequency_below_which_heat_is_carried_in_100_nm_grains_cm-1": {"50%": 182, "90%": 415}, "percent_of_heat_by_the_lowest_three_branches_in_100_nm_grains": 71, "lattice_thermal_diffusivity_mm2_per_s": 8.6, "isochoric_heat_capacity_MJ_per_m3_K": 2.97, "heat_carriers": {"median_free_path_nm": 52, "median_speed_km_per_s": 5.8, "median_lifetime_ps": 7.4, "percent_of_heat_capacity_that_carries_half_the_heat": 1.3}, "frequency_below_which_heat_is_carried_cm-1": {"50%": 144, "90%": 363}, "percent_of_heat_by_frequency_cm-1": {"0 to 50": 7, "50 to 100": 26, "100 to 150": 19, "150 to 200": 19, "200 to 250": 11, "250 to 300": 4, "300 to 350": 4, "350 to 400": 4, "400 to 450": 2, "over 450": 5}, "percent_of_heat_by_branch": {"1": 22, "2": 31, "3": 28, "4": 2, "5": 2, "6": 2, "7 to 30": 14}, "modes_that_carry_the_most_heat": [{"branch": 3, "at": "q = (1/11, 0, 0)", "equivalent_wavevectors": 6, "frequency_cm-1": 82, "speed_km_per_s": 11, "lifetime_ps": 34, "percent_of_heat": 7.0}, {"branch": 2, "at": "q = (1/11, 0, 0)", "equivalent_wavevectors": 6, "frequency_cm-1": 50, "speed_km_per_s": 6.7, "lifetime_ps": 42, "percent_of_heat": 3.3}, {"branch": 2, "at": "q = (1/11, 0, 1/3)", "equivalent_wavevectors": 6, "frequency_cm-1": 73, "speed_km_per_s": 6.5, "lifetime_ps": 41, "percent_of_heat": 2.9}, {"branch": 1, "at": "q = (0, 1/11, 1/3)", "equivalent_wavevectors": 6, "frequency_cm-1": 66, "speed_km_per_s": 6.9, "lifetime_ps": 29, "percent_of_heat": 2.3}, {"branch": 2, "at": "q = (0, 1/11, 1/3)", "equivalent_wavevectors": 6, "frequency_cm-1": 73, "speed_km_per_s": 6.4, "lifetime_ps": 34, "percent_of_heat": 2.3}, {"branch": 1, "at": "q = (1/11, 0, 0)", "equivalent_wavevectors": 6, "frequency_cm-1": 37, "speed_km_per_s": 5.1, "lifetime_ps": 52, "percent_of_heat": 2.3}, {"branch": 3, "at": "q = (0, 0, 1/3)", "equivalent_wavevectors": 2, "frequency_cm-1": 81, "speed_km_per_s": 9.7, "lifetime_ps": 34, "percent_of_heat": 2.3}, {"branch": 3, "at": "q = (1/11, 1/11, 0)", "equivalent_wavevectors": 6, "frequency_cm-1": 140, "speed_km_per_s": 11, "lifetime_ps": 13, "percent_of_heat": 2.0}], "heat_capacity_weighted_anharmonic_linewidth_percent_of_frequency": 0.87, "cubic_forces_at_classical_thermal_displacements_percent_of_harmonic": 10, "four_phonon_percent_of_heat_carrying_phonons_scattering": 3, "tunnelling_percent_of_conductivity": 2}, "measured": ["Measured on MgSiO3 (enstatite, Pbca): thermal conductivity 4.34 W/(m K) (293 K).", "Measured on MgSiO3 (enstatite, Pbca): thermal conductivity 4.47 W/(m K) (293 K).", "Measured on MgSiO3 (enstatite, Pbca): thermal conductivity 4.5 W/(m K) (298 K, average of literature measurements, mostly 20-35 C)."], "ground_state": {"method": "r²SCAN", "program": "dft", "energy_above_hull_meV_per_atom": 109, "magnetic_order": "none"}, "notes_on_the_results": {"notes": ["The conductivity would be 3% higher without four-phonon scattering, and unchanged in the relaxation-time approximation.", "Our own correction for the longest sound waves, which phono3py's mesh samples poorly, gives 12% of the conductivity.", "Tunnelling isn't calculated again for the mean values without four-phonon scattering, with one isotope of each element and in grains, but is held at 0.47 W/(m K).", "By the fitted force constants, the lowest optical mode at Γ is 289 cm⁻¹, moving the atoms mostly along c, with 83% of its kinetic energy on Mg and 14% on Si; and the lowest mode of the waves that double the cell, at q = (0, 0, 3/2), is 158 cm⁻¹, moving the atoms mostly perpendicular to c, with 53% of its kinetic energy on O and 41% on Si.", "A separate calculation of its harmonic spectrum, by frozen waves, found no imaginary mode at its own wavevectors.", "The remaining notes are on the crystal's structure and ground state.", "The crystal lies 109 meV per atom above another structure of this formula, a measured one (COD 1548551) in space group P2_1/c."]}, "run_times": {"this_property": ["Drawing of randomly displaced supercells: 2 s on 4 vCPUs (AMD EPYC).", "r²SCAN single point, 144 runs: from 7 s (30 atoms, 9 k-points) to 22 s (50 atoms, 12 k-points) on 4 vCPUs (AMD EPYC), summing to 34 min.", "r²SCAN single point, 2 runs (50 atoms, 16 k-points): 10 to 12 s each on 16 vCPUs (AMD EPYC).", "r²SCAN DFPT permittivity and Born charges with their ground state (10 atoms, 100 k-points, further k-points of its own for the field's response): 3 s on 16 vCPUs (AMD EPYC).", "phono3py and FourPhonon, phonon Boltzmann transport with three-phonon scattering and randomly sampled four-phonon processes, after a fit of force constants to given forces (10 atoms, 1,089 three-phonon q-points): 5.2 min on 16 vCPUs (AMD EPYC).", "Together these used 3.7 vCPU-hours."]}}